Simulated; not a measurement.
{"formula": "Mg4In15Sn", "space_group": "P4/mmm", "property": "plasma frequency and Fermi velocity", "method": {"name": "r²SCAN", "program": "The DFT code and BoltzTraP2 26.3.1", "known_error": "In our tests on 28 metals, its plasma frequencies missed the measured ones by 13% in the median and were mostly too high, most of all in the magnets Fe and FeSn, at 1.7 and 2.6 times the measured."}, "notes": ["BoltzTraP2 interpolated the bands from 5166 irreducible k-points. The sums over the Fermi surface are at 300 K, without spin–orbit coupling. The plasma frequency is Drude's, unscreened. All electrons are taken to have one mean free path λ, which isn't calculated. Correlations that make electrons heavier are left out."], "values": {"plasma_frequency_eV": 6.97, "rms_fermi_velocity_1e5_m_per_s": 11.1, "resistivity_times_mean_free_path_1e-16_ohm_m2": 11.9, "lowest_plasma_frequency_eV": 6.4, "highest_plasma_frequency_eV": 7.24, "resistivity_times_mean_free_path_along_best_axis_1e-16_ohm_m2": 11.0, "resistivity_times_mean_free_path_along_worst_axis_1e-16_ohm_m2": 13.9}, "structure": {"cell": {"a": 4.593, "c": 23.488}, "sites": [["Mg", "2g", 0, 0, 0.2059], ["Mg", "2g", 0, 0, 0.4019], ["In", "1c", 0.5, 0.5, 0], ["In", "2e", 0, 0.5, 0.5], ["In", "2h", 0.5, 0.5, 0.2053], ["In", "2h", 0.5, 0.5, 0.4018], ["In", "4i", 0, 0.5, 0.1065], ["In", "4i", 0, 0.5, 0.3038], ["Sn", "1a", 0, 0, 0]], "relaxed_in": "r²SCAN", "starting_structure": "a calculated one from the Alexandria database"}, "ground_state": {"method": "r²SCAN", "program": "dft", "energy_above_hull_meV_per_atom": 43, "magnetic_order": "none"}, "notes_on_the_results": {"notes": ["The plasma frequency is 7.24 eV in the ab plane and 6.40 along c, with a root mean square of 6.97. On their own k-mesh, these sums have 0.38 states per eV and atom at the Fermi level.", "The resistivity times λ is 11.0 × 10⁻¹⁶ Ω m² in the ab plane and 13.9 along c, with a harmonic mean of 11.9."]}, "run_times": {"this_property": ["r²SCAN single point with band energies, 18 runs (20 atoms, 98 k-points): from 11 s (bands at 56 k-points) to 5.1 min (bands at 983 k-points) on 16 vCPUs, summing to 27 min.", "BoltzTraP2, band interpolation and Boltzmann transport, 6 runs (20 atoms): from 6 s (16 bands, 28 irreducible k-points) to 45 s (18 bands, 1,965 irreducible k-points) on 4 vCPUs (AMD EPYC), summing to 1.7 min.", "BoltzTraP2, band interpolation and Boltzmann transport (20 atoms, 18 bands, 5,166 irreducible k-points): 2.3 min on 32 vCPUs (AMD EPYC).", "Together these used 8.6 vCPU-hours."]}}